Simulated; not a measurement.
{"formula": "CsSnI2Cl", "space_group": "Cm", "property": "band gap", "method": {"name": "HSE06, without phonons or spin–orbit coupling, but for the values that name the coupling", "program": "dft", "known_error": "In our tests on 31 oxides and halides of Zn, Cd, Ga, In, Ge, Sn or Sb, HSE06's gap was nearly always narrower than the measured one, by 0.55 eV on average."}, "notes": ["The change that spin–orbit coupling makes to the gap is from HSE06 made self-consistent with it.", "If this is a halide perovskite, its gap with the coupling is far too narrow: in our tests by 0.5 eV with germanium, and in static cubic cells by 1.1 to 2.1 with tin and 1.5 with lead.", "Coordinates of k are in the reciprocal axes of the conventional cell.", "The remaining notes are on the crystal's structure and ground state.", "The ground state's two gaps alone don't show whether spin–orbit coupling has inverted the bands."], "values": {"band_gap_eV": 0.7, "gap_type": "direct", "valence_top_at": "zone-boundary point k = (1, 0, −0.5)", "conduction_bottom_at": "zone-boundary point k = (1, 0, −0.5)", "least_direct_gap_eV": 0.7, "band_gap_with_spin_orbit_eV": 0.42, "gap_type_with_spin_orbit": "indirect, but nearly direct", "least_direct_gap_with_spin_orbit_eV": 0.43}, "structure": {"cell": {"a": 8.768, "b": 8.794, "c": 5.507, "beta": 90.67}, "sites": [["Cs", "2a", 0, 0, 0], ["Sn", "2a", 0.4743, 0, 0.4872], ["I", "4b", 0.2329, 0.2552, 0.5018], ["Cl", "2a", 0.4551, 0, 0.015]], "relaxed_in": "r²SCAN+rVV10", "starting_structure": "a calculated one, made by putting other elements into a structure from the Materials Project or the Crystallography Open Database and relaxing it with the learned potential PET-OMat"}, "ground_state": {"method": "r²SCAN+rVV10", "program": "dft", "energy_above_hull_meV_per_atom": 35, "band_gap_eV": 0.46, "band_gap_with_spin_orbit_eV": 0.21, "magnetic_order": "none"}, "run_times": {"this_property": ["HSE06 single point with band energies, 3 runs (5 atoms): from 19 s (36 k-points, bands at 3 k-points) to 22 s (75 k-points, bands at 3 k-points) on 16 vCPUs (Intel Xeon), summing to 62 s.", "HSE06+SOC single point with band energies, 5 runs (5 atoms, 54 k-points): from 88 s (bands at 1 k-point) to 5.9 min (bands at 15 k-points) on 16 vCPUs, summing to 17 min.", "Together these used 4.9 vCPU-hours."]}}